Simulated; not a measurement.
{"material": "amorphous Hf₅₉Al₄₁ oxynitride with 49% N", "nominal_atomic_percent": {"Al": 16.79, "Hf": 24.16, "N": 28.93, "O": 30.11}, "how_its_cells_were_made": "The learned potential PET-MAD-S 1.6 cooled 6 melts of about 100 atoms (starting temperature 4100 to 4500 K) at 91 to 99 K/ps, with its pressure corrected to DFT's, to 45% of their starting temperature, and then to 300 K in a few ps. VASP, in r²SCAN+rVV10 without spin, then relaxed each glass's atoms and volume at 0 K. Springs kept the hot anions from pairing. So fast a quench leaves more disorder than a real glass has, and the composition may really crystallise or unmix.", "cell": "Number 4 of 6. One cell's values scatter about the glass's.", "atoms_in_the_cell": {"Al": 17, "Hf": 24, "N": 29, "O": 30}, "structure": {"method": "A learned potential's quench, last relaxed in r²SCAN+rVV10 by our DFT code.", "cubic_cell_side_angstrom": 10.685, "positions_angstrom": {"Al": [[5.31, 0.97, 4.67], [0.4, 0.83, 9.3], [10.38, 8.51, 9.91], [9.13, 7.98, 7.69], [1.15, 3.39, 1.86], [8.58, 7.2, 5.23], [2.87, 10.16, 5.37], [7.97, 1.53, 9.61], [1.8, 0.64, 3.04], [3.81, 6.85, 3.25], [9.95, 3.07, 8.7], [5.61, 8.53, 5.5], [0.11, 5.79, 7.21], [5.21, 3.83, 6.63], [9.76, 2.41, 3.73], [2.02, 9.43, 7.92], [0.2, 2.77, 6.18]], "Hf": [[5.25, 3.41, 9.57], [6.95, 9.23, 10.39], [7.34, 9.44, 2.75], [3.4, 3.01, 4.53], [6.22, 6.86, 7.92], [3.8, 7.89, 10.4], [4.02, 3.99, 1.66], [8.75, 10.5, 5.3], [6.83, 4.41, 3.53], [6.14, 6.26, 0.97], [6.31, 1.7, 1.81], [4.1, 9.75, 2.5], [0.76, 8.2, 5.06], [1.15, 8.54, 1.94], [9.2, 6.63, 1.92], [8.94, 3.68, 0.87], [0.99, 5.58, 10.41], [7.9, 4.4, 7.04], [9.58, 0.54, 1.47], [5.82, 0.24, 7.4], [3.78, 0.54, 10.42], [2.66, 2.05, 7.79], [3.05, 6.34, 6.29], [0.7, 5.39, 3.81]], "N": [[5.84, 0.12, 3.12], [10.52, 4.75, 1.85], [0.0, 7.38, 3.2], [2.35, 4.01, 3.11], [8.08, 6.59, 6.99], [0.08, 7.25, 0.52], [9.62, 8.79, 6.07], [2.28, 8.36, 6.47], [5.77, 7.5, 9.83], [6.84, 3.99, 5.49], [0.48, 2.02, 7.89], [3.36, 0.88, 4.06], [1.58, 9.66, 3.88], [7.59, 7.95, 1.34], [4.83, 4.96, 0.07], [5.3, 2.97, 3.23], [0.41, 1.78, 2.51], [4.98, 9.68, 0.63], [4.63, 1.25, 8.72], [9.7, 1.7, 10.28], [7.74, 5.17, 1.28], [5.18, 5.7, 2.73], [3.09, 7.79, 1.74], [4.56, 2.21, 0.7], [2.34, 6.54, 4.42], [8.25, 2.67, 2.62], [9.06, 10.33, 3.34], [6.19, 4.74, 8.09], [7.62, 0.1, 0.99]], "O": [[0.48, 9.76, 8.81], [2.05, 1.27, 9.71], [7.2, 0.14, 8.91], [10.63, 9.77, 0.66], [7.28, 8.55, 4.72], [4.69, 8.29, 3.9], [10.44, 6.32, 5.56], [10.47, 3.76, 4.63], [4.99, 7.04, 6.35], [7.1, 2.72, 10.6], [3.12, 9.37, 9.28], [10.0, 4.2, 7.16], [8.27, 6.12, 3.83], [8.69, 8.62, 9.29], [2.46, 10.58, 1.53], [2.44, 0.2, 6.94], [6.32, 8.93, 7.28], [10.53, 7.09, 8.4], [4.06, 4.64, 5.57], [2.1, 4.0, 0.48], [8.25, 2.66, 8.21], [1.74, 5.34, 7.33], [2.5, 6.62, 9.67], [10.07, 4.45, 9.8], [9.85, 1.5, 5.33], [3.89, 3.65, 8.04], [1.96, 2.75, 5.91], [4.7, 10.1, 5.73], [6.96, 0.68, 5.72], [4.82, 2.08, 6.08]]}}, "density": {"method": "The volume that VASP's r²SCAN+rVV10 gave after the learned potential's quench.", "known_error": "It was 4% from the measured density (root mean square) in 45 oxide glasses and dense films.", "g_per_cm3": 7.66}, "thermal_conductivity": {"method": "Calculated by the harmonic theory of Allen and Feldman, in r²SCAN+rVV10 without spin, by our plane-wave PAW DFT code. That relaxed the cell's atoms again at its volume, to 0.003 eV/Å, and found its force constants by perturbation theory, at 500 eV and Γ. They were interpolated to 4×4×4 wavevectors, with the long-ranged forces of the Born charges. A mode's diffusivity sums its couplings to the others by the heat flux, and we gave that sum's delta function a Gaussian's standard deviation of 1.3 meV, which is four spacings of the lower half of the modes. The modes have Bose–Einstein statistics, and the structure is frozen at every temperature. Anharmonicity, the long free paths of sound waves, any electrons' heat and a film's interfaces are left out.", "known_error": "It usually reads low, and it failed its check on films. For about 55 bulk oxide glasses at room temperature, it gave a median 0.8 of the measured value, and 0.65 to 1.1 for eight in ten. About a quarter of those were measured as diffusivities, which we multiplied by our own heat capacities. For 19 oxide and nitride films the median was 0.8 too, but that range was 0.5 to 1.6, and it predicted the changes between one laboratory's films no better than assuming none. In–Zn and In–Ga–Zn oxides read 0.45 to 0.75, and no oxide of Hf or Zr could be checked. Other temperatures are nearly unchecked, and the cold values can be much lower still, as Si₃N₄'s was at 100 K.", "at_300_k_w_per_m_k": 0.763, "along_x_y_and_z_at_300_k_w_per_m_k": [0.742, 0.797, 0.75], "by_temperature_w_per_m_k": {"100 K": 0.344, "150 K": 0.486, "200 K": 0.603, "250 K": 0.694, "300 K": 0.763, "400 K": 0.853, "500 K": 0.905, "600 K": 0.937}}, "dielectric_response": {"method": "Perturbation theory in r²SCAN+rVV10 by our DFT code, on a shifted 2×2×2 mesh, with the ions' part from the harmonic modes at Γ. One soft mode can dominate that part in a cell.", "known_error": "These weren't themselves checked against measurements. In 356 oxide cells both constants were a median 2% above those of a method in VASP, whose static constant erred by about 25% against measured oxides. That one was 1.6 to 1.8 times too high for five of nine films with much La or Zr, and only 0.4 to 0.6 of the four highest measured constants, those of Nb₂O₅, SrTa₂O₆, LaLuO₃ and a bismuth borate.", "electronic_dielectric_constant": 5.08, "static_dielectric_constant": 18.3, "mean_born_charges_e": {"Al": 2.96, "Hf": 4.56, "N": -3.01, "O": -2.41}}, "run_times": ["r²SCAN+rVV10 relaxation, perturbation theory with a field and Allen–Feldman sums in our DFT code (100 atoms): 729 s on 16 vCPUs (AMD EPYC)."]}